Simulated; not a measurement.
{"formula": "AgInS2", "space_group": "I-42d", "property": "point defect", "of": {"defect": "Sn on In's site"}, "method": {"name": "r²SCAN supercell at one k-point, searched from several starting structures in PBEsol, corrected for its size, and set against HSE06's band edges, with the energies of the states that are stable or nearly so from a larger supercell of 96 atoms", "program": "VASP 6.6.1, with our DFT code for the band edges and the permittivity, and pydefect 0.10.1 for the correction", "known_error": "Twenty donors' levels were 0.15 eV from measured ones on average, but the seven deeper than 0.1 eV were 0.4 off and the worst 1.4; formation energies were 0.5 eV off for Schottky and Frenkel pairs, nearly all in halides, and a like calculation of neutral oxygen vacancies was 0.8 eV off; those tests had no larger supercell."}, "notes": ["Charges from +1 to −1 were calculated, in a supercell of 48 atoms whose images lie 10.9 Å apart. There, at one mean-value k-point, away from Γ, VASP relaxed eight defect structures with PBEsol, and then, with r²SCAN, the best at each charge that the defect held. A relaxation stops, often at its first step in the second functional, once it is predicted to gain under 4 meV more in the first or 8 meV in the second, and that gain is counted. One that runs out of steps may have up to 50 meV left. The size correction (after Kumagai and Oba) uses a static permittivity of 9.5 to 10.1 by axis.", "Only the nearest neighbours are listed, so longer bonds may be left out.", "The remaining notes are on the crystal's structure and ground state.", "r²SCAN puts Cu's and Ag's filled d levels too high, so such a compound's gap is typically 0.6 to 1.1 eV too narrow, and can close."], "caution": "Some of these results are doubtful; see the notes after them.", "structure": {"cell": {"a": 5.897, "c": 11.328}, "sites": [["Ag", "4a", 0, 0, 0], ["In", "4b", 0, 0, 0.5], ["S", "8d", 0.2618, 0.25, 0.125]], "relaxed_in": "r²SCAN", "starting_structure": "a measured one from the Crystallography Open Database"}, "values": {"host_band_gap_eV": 1.47, "stable_charges": [1, 0], "further_charges_may_be_stable": true, "transition_levels": [{"charges": "+1/0", "above_valence_band_eV": null, "below_conduction_band_eV": null}], "formation_energy_with_fermi_level_at_valence_band_top_eV": {"+1": -0.62, "0": null, "-1": 2.55}, "formation_energy_with_fermi_level_in_mid_gap_eV": 0.11, "growth_for_these_energies": {"favours_the_defect": "most", "chemical_potentials_from_elements_at_0_K_eV": {"Sn": -0.33, "In": -1.0}, "in_equilibrium_with": ["elemental Ag", "solid AgInSnS₄ from the Materials Project"]}}, "ground_state": {"method": "r²SCAN", "program": "our DFT code", "energy_above_hull_meV_per_atom": 0, "magnetic_order": "none"}, "notes_on_the_results": {"notes": ["Aligned by the mean electrostatic potential, HSE06's valence-band top lies 0.47 eV below r²SCAN's, and its conduction-band bottom 0.18 eV above r²SCAN's, whose gap is 0.81 eV with the supercell's settings. Unless it is said below, a deep level stays put while those edges move, so its depth changes by that edge's shift.", "With r²SCAN, VASP also relaxed the states that are stable or nearly so in a larger supercell, of 96 atoms whose images lie 13.7 Å apart, and corrected them likewise. That changed their energies by 0.00 eV at +1, 0.00 eV at 0 and 0.00 eV at −1. The results include those changes, while the structures and any other state's energy are the first cell's. Counting from the valence-band top, the first cell alone gave (+1/0) not settled.", "The level (+1/0) isn't settled: at a charge of 0, the search for a trapped electron found only one that has at most a quarter of its orbital on any one atom, and whose depth this method can't give. It isn't known whether the defect can turn negative.", "At a charge of +1, it has 4 S at 2.43 Å, where In had 4 S at 2.48 Å.", "At a charge of −1 it or the atoms near it can rearrange, but the best such structure that was found misses being stable by 0.27 eV where it comes nearest: it has 4 S at 2.69 to 2.77 Å, where In had 4 S at 2.48 Å, and lies 0.3 Å off the site.", "These further numbers aren't settled. By r²SCAN's own states, at +1, 0 and −1, (+1/0) lies 0.03 eV inside the conduction band. At a charge of 0 the search for a trapped electron found one that is bound by 0.13 eV, but only 25% of it lies on its leading atom. The distortion that traps the electron costs 0.50 eV, so that its light would peak at 0.84 eV.", "These numbers aren't settled, and are only for information. With the Fermi level at the valence-band top, the formation energy came out at 0.82 eV or less at a charge of 0. A bound isn't a run's energy, but that of the next charge with a weakly bound carrier added.", "With the Fermi level less than 0.62 eV above the valence-band top its energy is below zero, so it would form until it had pushed the Fermi level back."]}, "run_times": {"this_property": ["Our DFT code, r²SCAN single point (8 atoms, 75 k-points): 8 s on 4 vCPUs (Intel Xeon).", "Our DFT code, HSE06 single point with band energies (8 atoms, 75 k-points, bands at 2 k-points): 42 s on 16 vCPUs (AMD EPYC).", "Our DFT code, r²SCAN single point with band energies (8 atoms, 5×5×5 k-mesh, bands at 4 k-points): 10 s on 4 vCPUs (AMD EPYC).", "Our DFT code, r²SCAN DFPT Γ-point phonons, permittivity and Born charges with their ground state (8 atoms, 147 k-points, further k-points of its own for the field's response): 46 s on 16 vCPUs (Intel Xeon).", "pydefect, finite-size charge corrections, 13 runs: 1 to 2 s each on 4 vCPUs, summing to 23 s.", "Its runs, timed or not, include those on the perfect crystal, and any on an element, but not those behind its hull of competing phases."]}}